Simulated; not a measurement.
{"material": "amorphous SiO₂/largely crystalline HfO₂ with an oxide layer of 75% Ba and 25% La", "family": "dipole layers between amorphous silica and largely crystalline hafnia", "design": {"dopant": "Ba", "codopant": "La", "share": 25}, "added_cations_1e14_per_cm2": {"Ba": 5.44, "La": 1.81}, "method": "Learned potentials made this structure. NEP89 quenched the two films, and PET-MAD relaxed them, and then, with every mass set to 25 u, melted the middle of the stack at 5000 K, held it at 3200 K for 4.5 ps, cooled it to 1400 K in 9 ps and then to 100 K, and relaxed it. r²SCAN at 500 eV (PAW, Γ point, dipole correction) then relaxed it for up to 12 steps, towards 0.12 eV/Å. Atoms tagged 0 stayed where the potentials put them, and those tagged 2 moved as one body. The undoped stacks' and crystalline oxides' values were calculated beforehand in the DFT code, with the same PAW files. A threshold shift is the vacuum step of a blank, which is the same stack with a layer of HfO₂, less this stack's.", "check_against_measurements": "This method missed its check: for six elements, differences between mean shifts were 0.32 V off, where 0.25 was allowed and predicting no change gives 0.44. That supports a large change's direction, and not its size. The other quantities are unchecked. No measured shift was compared for Ba.", "limits": "There is no silicon channel, gate metal or fixed charge, and the layer was put at the interface by hand. The potentials have no explicit long-range electrostatics. PET-MAD's energies favour large dipoles more than r²SCAN's do, so it probably exaggerates differences between layers. The slab's free faces can set its gap. The melt's height is fixed by an assumed volume for each oxide, which the added thickness mostly repeats.", "note": "This is one small glass. Its step scatters from glass to glass by 0.6 to 1.2 V, depending on the layer, so only the mean of many is a prediction. A state's shares are as the DFT code divides it among the atoms, and another division would give other shares.", "zero_of_the_shifts": "The blank only adds HfO₂ to HfO₂, which should shift nothing, yet its vacuum step lies 0.26 ± 0.05 V from that of the stack with no layer, for an unknown cause. So the zero of these shifts is unsure by about that much, and those from the blank were mostly more negative than the measured ones.", "threshold_shift_of_all_cells_V": {"mean": -1.266, "standard_error": 0.076, "cells": 128, "mean_from_the_stack_with_no_layer": -1.001}, "r2SCAN": {"vacuum_step_hafnia_less_silica_eV": -2.653, "slab_gap_eV": 2.665, "highest_filled_state_shares": {"Si": 0.05, "O": 0.95, "Hf": 0.0, "Ba": 0.0, "La": 0.0}, "lowest_empty_state_shares": {"Si": 0.0, "O": 0.44, "Hf": 0.56, "Ba": 0.0, "La": 0.0}, "threshold_shift_V": 1.493, "largest_force_left_eV_per_angstrom": 0.106, "dopants": {"Ba": {"effective_coordination_number": 5.95, "oxygen_bond_angstrom": 2.711, "share_of_its_oxygens_on_Si": 0.59, "share_of_its_oxygens_on_Hf": 0.41}, "La": {"effective_coordination_number": 4.81, "oxygen_bond_angstrom": 2.393, "share_of_its_oxygens_on_Si": 0.36, "share_of_its_oxygens_on_Hf": 0.64}}, "Si_O_Si_bridges": 43, "oxygens_on_one_Si": 10, "O_O_bonds": 0}, "structure_from_the_learned_potentials": {"cell_angstrom": [10.5, 10.5, 30.0], "elements": "Si Si O O Si O Si O Si Si O O O O O O Si O O Si O O Si O O O O O Si O O O O Si O O Si Si O O Si O Si Si O O Si Si O O O O O O Si O O O O O O O Si O O Si O Si Si O O Si O O O O O O Hf O Hf O O O Hf O O O O O O O Hf O O Hf O O O Hf O Hf Hf Hf Hf O Hf O Hf Hf O Hf O O O O O Hf O O Hf Hf O O Hf Hf O O O O O O O O O Hf Hf O O O Hf O Hf Hf O Ba Ba Ba O Ba O Ba O La O O O La Ba O O", "tags": "01010000111000011101111001001111111001100001110001010110001110011110111022211112211121111122122211112122122121122121211221212111121112221121111211111111111111111", "positions_angstrom": [[4.026, 0.804, 6.152], [8.478, 4.328, 10.117], [7.85, 9.579, 5.306], [5.764, 7.117, 11.993], [6.425, 9.243, 6.063], [7.815, 1.216, 8.519], [9.622, 6.257, 5.981], [5.628, 2.714, 8.799], [3.985, 3.662, 12.997], [2.282, 2.498, 10.818], [9.7, 5.848, 13.814], [0.784, 2.546, 5.461], [5.471, 4.987, 5.512], [0.204, 5.222, 5.28], [9.85, 6.064, 7.599], [3.196, 6.346, 11.461], [6.85, 2.015, 9.601], [2.07, 10.029, 9.685], [6.724, 6.075, 7.573], [4.806, 5.955, 11.333], [9.957, 4.423, 9.474], [3.547, 2.477, 11.863], [8.165, 8.401, 15.581], [9.876, 7.841, 5.634], [8.093, 5.905, 5.471], [4.528, 2.834, 14.299], [2.8, 4.302, 5.4], [1.184, 4.244, 7.473], [9.557, 6.248, 12.286], [8.384, 10.308, 12.212], [1.533, 6.102, 9.361], [2.37, 2.031, 9.286], [6.365, 1.048, 10.859], [5.7, 4.854, 8.536], [4.951, 5.677, 9.764], [3.598, 0.368, 7.685], [8.024, 10.09, 8.429], [1.842, 5.66, 10.894], [5.069, 4.616, 12.232], [4.524, 2.376, 5.996], [1.084, 0.961, 5.764], [5.212, 10.276, 5.679], [9.383, 9.387, 5.875], [8.925, 9.16, 11.185], [8.109, 2.778, 10.475], [1.975, 9.472, 12.386], [1.238, 4.073, 5.861], [2.177, 0.593, 8.474], [4.113, 4.438, 7.652], [5.846, 9.721, 12.567], [6.049, 7.687, 5.665], [1.745, 4.024, 10.918], [2.629, 0.649, 5.283], [8.065, 9.281, 9.839], [6.878, 0.466, 12.29], [6.734, 9.429, 7.665], [9.28, 9.691, 7.48], [1.032, 0.646, 7.352], [7.173, 4.765, 9.388], [7.0, 8.149, 14.344], [2.716, 4.524, 13.481], [10.432, 10.447, 5.182], [4.257, 4.004, 6.095], [6.992, 1.453, 13.55], [0.623, 6.289, 11.764], [1.344, 10.192, 11.134], [10.388, 9.636, 10.81], [0.467, 5.274, 8.493], [5.776, 8.216, 13.21], [8.915, 7.69, 11.865], [4.372, 8.122, 13.978], [6.55, 6.152, 5.978], [5.462, 9.788, 24.006], [7.928, 8.368, 22.663], [2.912, 9.911, 24.119], [1.16, 4.466, 18.253], [1.342, 2.935, 20.404], [0.18, 1.235, 22.09], [7.724, 3.367, 18.625], [10.435, 9.939, 24.162], [9.764, 1.365, 23.809], [4.062, 6.804, 19.88], [0.164, 8.172, 22.085], [0.996, 8.079, 18.228], [9.531, 4.702, 23.676], [7.874, 7.064, 16.539], [6.499, 3.317, 20.231], [6.824, 6.479, 20.532], [6.368, 5.055, 18.312], [6.336, 8.418, 18.514], [3.024, 6.569, 24.047], [7.952, 4.517, 22.492], [5.46, 1.535, 20.101], [0.527, 3.028, 23.956], [8.397, 6.394, 24.137], [6.684, 9.973, 22.436], [6.562, 10.197, 20.408], [3.96, 2.095, 17.48], [5.315, 5.052, 22.032], [0.059, 4.576, 19.907], [5.492, 1.312, 22.2], [4.846, 8.686, 19.804], [4.167, 8.251, 23.557], [1.857, 3.024, 22.43], [7.92, 10.046, 18.709], [2.68, 8.278, 22.143], [1.568, 9.974, 22.513], [3.646, 4.813, 18.482], [4.219, 1.065, 23.81], [2.721, 3.041, 18.805], [2.098, 10.244, 15.881], [9.589, 8.044, 23.714], [0.337, 6.454, 24.018], [4.03, 3.017, 20.306], [2.757, 4.816, 22.202], [0.184, 4.756, 22.012], [5.744, 1.755, 24.818], [2.46, 6.704, 18.34], [3.576, 8.528, 18.112], [8.614, 2.974, 24.518], [6.893, 6.343, 22.619], [5.098, 4.961, 19.964], [8.003, 0.884, 23.088], [9.38, 2.857, 19.726], [4.286, 4.952, 23.711], [0.128, 8.425, 19.922], [2.581, 6.369, 16.413], [4.141, 0.109, 19.485], [5.269, 8.46, 21.846], [3.443, 3.029, 23.88], [1.342, 9.988, 20.434], [8.896, 8.152, 18.941], [1.068, 6.468, 20.268], [5.515, 6.781, 23.994], [2.697, 1.16, 22.288], [1.65, 6.478, 22.449], [0.121, 1.138, 19.786], [7.805, 3.208, 16.657], [5.975, 4.307, 24.498], [9.486, 0.708, 18.101], [3.292, 0.047, 17.446], [7.822, 9.747, 16.515], [7.554, 6.715, 18.652], [6.804, 2.822, 23.578], [8.973, 5.212, 18.793], [9.624, 4.968, 16.108], [3.612, 0.267, 13.733], [9.555, 2.618, 12.847], [4.832, 10.379, 16.203], [5.077, 7.464, 16.272], [9.291, 10.139, 20.286], [2.436, 3.738, 15.726], [0.133, 2.422, 15.104], [10.408, 0.342, 16.041], [6.801, 1.404, 18.49], [1.592, 1.305, 18.29], [9.664, 8.636, 15.068], [6.171, 1.712, 15.856], [1.736, 7.431, 14.059], [1.238, 1.363, 11.48], [8.699, 5.052, 11.579]]}, "structure_after_r2SCAN": {"cell_angstrom": [10.5, 10.5, 30.0], "elements": "Si Si O O Si O Si O Si Si O O O O O O Si O O Si O O Si O O O O O Si O O O O Si O O Si Si O O Si O Si Si O O Si Si O O O O O O Si O O O O O O O Si O O Si O Si Si O O Si O O O O O O Hf O Hf O O O Hf O O O O O O O Hf O O Hf O O O Hf O Hf Hf Hf Hf O Hf O Hf Hf O Hf O O O O O Hf O O Hf Hf O O Hf Hf O O O O O O O O O Hf Hf O O O Hf O Hf Hf O Ba Ba Ba O Ba O Ba O La O O O La Ba O O", "tags": "01010000111000011101111001001111111001100001110001010110001110011110111022211112211121111122122211112122122121122121211221212111121112221121111211111111111111111", "positions_angstrom": [[4.026, 0.804, 6.152], [8.46, 4.318, 10.091], [7.85, 9.579, 5.306], [5.604, 7.133, 11.981], [6.425, 9.243, 6.063], [7.815, 1.216, 8.519], [9.622, 6.257, 5.981], [5.628, 2.714, 8.799], [3.9, 3.591, 12.993], [2.27, 2.488, 10.802], [9.484, 5.988, 13.851], [0.784, 2.546, 5.461], [5.471, 4.987, 5.512], [0.204, 5.222, 5.28], [9.85, 6.064, 7.599], [3.129, 6.277, 11.471], [6.832, 2.001, 9.589], [1.979, 10.011, 9.666], [6.724, 6.075, 7.573], [4.718, 5.902, 11.353], [9.935, 4.41, 9.455], [3.563, 2.445, 11.803], [7.655, 8.404, 15.61], [9.876, 7.841, 5.634], [8.093, 5.905, 5.471], [4.363, 2.742, 14.312], [2.8, 4.302, 5.4], [1.184, 4.244, 7.473], [9.476, 6.22, 12.282], [8.162, 10.164, 12.252], [1.465, 6.114, 9.421], [2.362, 2.017, 9.28], [6.325, 1.045, 10.844], [5.68, 4.832, 8.537], [4.919, 5.581, 9.805], [3.598, 0.368, 7.685], [8.024, 10.09, 8.429], [1.764, 5.619, 10.946], [4.999, 4.611, 12.336], [4.524, 2.376, 5.996], [1.084, 0.961, 5.764], [5.212, 10.276, 5.679], [9.383, 9.387, 5.875], [8.805, 9.155, 11.148], [8.084, 2.766, 10.455], [1.668, 9.38, 12.332], [1.238, 4.073, 5.861], [2.177, 0.593, 8.474], [4.113, 4.438, 7.652], [5.55, 9.775, 12.535], [6.049, 7.687, 5.665], [1.677, 3.982, 10.894], [2.629, 0.649, 5.283], [7.95, 9.239, 9.809], [6.7, 0.416, 12.285], [6.734, 9.429, 7.665], [9.28, 9.691, 7.48], [1.032, 0.646, 7.352], [7.155, 4.764, 9.384], [6.612, 8.167, 14.32], [2.563, 4.363, 13.408], [10.432, 10.447, 5.182], [4.257, 4.004, 6.095], [6.868, 1.386, 13.559], [0.561, 6.191, 11.867], [1.194, 10.194, 11.071], [10.167, 9.884, 10.74], [0.467, 5.274, 8.493], [5.444, 8.253, 13.147], [8.944, 7.678, 11.776], [4.015, 8.181, 13.86], [6.55, 6.152, 5.978], [4.729, 9.718, 23.95], [7.195, 8.299, 22.608], [2.179, 9.842, 24.063], [0.448, 4.352, 18.163], [0.64, 2.87, 20.348], [-0.543, 1.18, 22.042], [7.059, 3.299, 18.604], [9.702, 9.869, 24.106], [9.031, 1.295, 23.754], [3.393, 6.747, 19.815], [-0.575, 8.081, 22.023], [0.324, 7.982, 18.16], [8.798, 4.632, 23.621], [7.327, 7.048, 16.526], [5.785, 3.248, 20.184], [6.127, 6.397, 20.474], [5.687, 4.981, 18.245], [5.679, 8.35, 18.455], [2.29, 6.499, 23.991], [7.219, 4.447, 22.437], [4.743, 1.474, 20.029], [-0.206, 2.958, 23.9], [7.664, 6.325, 24.081], [5.95, 9.903, 22.38], [5.849, 10.128, 20.356], [3.283, 2.022, 17.488], [4.585, 4.98, 21.974], [-0.622, 4.517, 19.834], [4.758, 1.243, 22.145], [4.183, 8.62, 19.732], [3.434, 8.181, 23.502], [1.124, 2.954, 22.374], [7.247, 9.979, 18.707], [1.947, 8.208, 22.088], [0.835, 9.905, 22.457], [2.936, 4.743, 18.448], [3.486, 0.995, 23.754], [2.0, 2.963, 18.741], [1.499, 10.231, 15.783], [8.856, 7.974, 23.658], [-0.396, 6.384, 23.962], [3.311, 2.94, 20.252], [2.024, 4.746, 22.147], [-0.55, 4.699, 21.951], [5.011, 1.685, 24.762], [1.849, 6.667, 18.275], [2.935, 8.471, 18.029], [7.881, 2.904, 24.462], [6.16, 6.273, 22.564], [4.407, 4.882, 19.902], [7.27, 0.815, 23.032], [8.681, 2.805, 19.736], [3.553, 4.882, 23.656], [-0.536, 8.335, 19.861], [2.044, 6.345, 16.361], [3.441, 0.029, 19.438], [4.541, 8.394, 21.789], [2.71, 2.959, 23.825], [0.636, 9.917, 20.39], [8.206, 8.067, 18.975], [0.397, 6.391, 20.212], [4.782, 6.711, 23.938], [1.964, 1.09, 22.233], [0.917, 6.409, 22.393], [-0.582, 1.078, 19.755], [7.267, 3.109, 16.656], [5.242, 4.238, 24.442], [8.775, 0.695, 18.097], [2.685, 0.003, 17.371], [7.184, 9.726, 16.512], [6.884, 6.635, 18.589], [6.071, 2.752, 23.523], [8.294, 5.138, 18.747], [9.073, 4.858, 16.031], [3.228, 0.246, 13.676], [9.471, 2.46, 12.68], [4.239, 10.315, 16.18], [4.518, 7.467, 16.147], [8.596, 10.083, 20.266], [2.086, 3.783, 15.639], [-0.301, 2.499, 15.095], [9.851, 0.474, 16.08], [6.13, 1.335, 18.457], [0.882, 1.203, 18.229], [9.17, 8.718, 15.194], [5.843, 1.505, 15.769], [1.072, 7.706, 14.273], [1.251, 1.348, 11.496], [8.659, 4.999, 11.585]]}, "run_times": ["melt and quench of 2 cells with the learned potential PET-MAD, 64 runs (161 atoms): 2,527 to 5,559 s each on 4 vCPUs (AMD EPYC, Intel Xeon).", "r²SCAN relaxation, 128 runs (161 atoms): 138 to 1,475 s each on 16 vCPUs (AMD EPYC, Intel Xeon).", "HSE06 single point, 4 runs (161 atoms): 414 to 770 s each on 16 vCPUs (AMD EPYC, Intel Xeon)."]}